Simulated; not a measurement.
{"formula": "EuCd2P2", "space_group": "P-3m1", "property": "relaxed structure and ground state", "method": {"name": "PBE+D3", "program": "dft", "in_general": "The crystal is relaxed with density functional theory in a plane-wave PAW code, using PBE+D3, with spin. That is PBE, a GGA functional, with the D3(BJ) correction for dispersion forces. DFT starts from a learned potential's guess (PET-MAD or PET-OMat) where that lies near the starting structure, and from the starting structure too where the guess goes far. A few collinear magnetic orders are tried wherever a moment survives, and the relaxation keeps the starting symmetry unless such an order lowers it. All this is at 0 K, for perfectly ordered crystals, without zero-point energy, spin–orbit coupling or a Hubbard U."}, "caution": "Some of these results are doubtful; see the notes after them.", "values": {"volume_Å3_per_atom": 22.2, "density_g_per_cm3": 6.56, "formation_energy_eV_per_atom": -0.646, "band_gap_eV": 0.0, "magnetic_order": "ferromagnetic", "net_spin_moment_μB_per_formula_unit": 7.0, "largest_atomic_spin_moment_μB": 6.74}, "structure": {"cell": {"a": 4.296, "c": 6.947}, "sites": [["Eu", "1a", 0, 0, 0], ["Cd", "2d", "1/3", "2/3", 0.361], ["P", "2d", "1/3", "2/3", 0.7594]], "relaxed_in": "PBE+D3", "starting_structure": "a calculated one from the Materials Project", "before_relaxation": {"space_group": "P-3m1", "cell": {"a": 4.34, "c": 7.133}, "sites": [["Eu", "1a", 0, 0, 0], ["Cd", "2d", "1/3", "2/3", 0.3616], ["P", "2d", "1/3", "2/3", 0.753]]}}, "notes_on_the_results": {"notes": ["Relaxed EuCd₂P₂: space group P-3m1, 5 atoms in the primitive cell, 22.20 Å³ per atom, 6.56 g/cm³", "Neighbours: Eu has 6 P at 2.99 Å and 6 Cd at 3.53 Å [EuP₆ octahedron]. Cd has 4 P (3 at 2.62 and 1 at 2.77 Å), 3 Cd at 3.14 Å and 3 Eu at 3.53 Å [CdP₄ tetrahedron]. P has 4 Cd (3 at 2.62 and 1 at 2.77 Å) and 3 Eu at 2.99 Å.", "Formation energy: −0.646 eV per atom, from bcc Eu (space group Im-3m, antiferromagnetic in PBE+D3), hcp Cd (space group P6_3/mmc) and black P (space group Cmce; measured enthalpies usually start from red P or else from white P, which lies higher).", "Magnetism: ferromagnetic, with a net moment of 7.00 μB per formula unit (μ₀M = 0.734 T). The moments within atomic spheres, whose radii are about 0.4 of each atom's shortest bond and so grow with it, are Eu 6.74 μB.", "This is the lowest state found from seven collinear starts. On the structure relaxed from parallel spins, rougher runs with fewer k-points give the states these energies in meV per Eu, by the share of Eu–Eu pairs that are opposed: parallel, 0; none at 4.30 Å, all at 6.95 Å and none at 7.44 Å, +4.6; 1/3 at 4.30 Å, none at 6.95 Å and 2/3 at 7.44 Å, +11.1; 2/3 at 4.30 Å, all at 6.95 Å and 2/3 at 7.44 Å, +16.4. With the full k-points, and relaxed only where that promised a gain, the best other state lies 4.1 meV per Eu higher. The list leaves out further states, from +17.2 up.", "Band gap (PBE+D3): none, as the valence and conduction bands overlap, by at least 0.17 eV. The density of states at the Fermi level, averaged over about 0.1 eV, is 0.10 per eV per atom. Its spin polarisation is 93%, in favour of the majority spin. It is on the verge of being a half-metal, and isn't counted as one: the minority spin has a gap of 1.11 eV, with the Fermi level within 0.05 eV of its upper edge. But PBE puts europium's filled 4f states too high, which often closes a gap, and makes what is said of the two spins unreliable. The electrons here nearly fill whole bands, so the real crystal may well be a semiconductor."], "on_the_method": {"caveats": ["The density of states at the Fermi level, averaged over about 0.1 eV, is 0.10 per eV per atom. Its spin polarisation is 93%, in favour of the majority spin. It is on the verge of being a half-metal, and isn't counted as one: the minority spin has a gap of 1.11 eV, with the Fermi level within 0.05 eV of its upper edge. But PBE puts europium's filled 4f states too high, which often closes a gap, and makes what is said of the two spins unreliable."]}}, "run_times": {"this_calculation": ["PBE+D3 single point, 8 runs (spin-polarised): from 4 s (5 atoms, 108 k-points) to 14 s (5 atoms, 1,176 k-points) on 4 vCPUs (AMD EPYC), summing to 61 s.", "PBE+D3 single point, 5 runs (spin-polarised): from 5 s (10 atoms, 256 k-points, light settings) to 12 s (10 atoms, 588 k-points) on 16 vCPUs (AMD EPYC), summing to 41 s.", "PBE+D3 relaxation (5 atoms, 450 k-points, spin-polarised, 6 steps): 12 s on 4 vCPUs (AMD EPYC).", "PBE+D3 single point with band energies, 2 runs (5 atoms, 1,176 k-points, spin-polarised): 7 s (bands at 254 k-points) and 12 s (bands at 823 k-points) on 16 vCPUs (AMD EPYC).", "PBE+D3 single point with band energies, 2 runs (5 atoms, 1,176 k-points, spin-polarised): 12 s (bands at 1 k-point) and 13 s (bands at 12 k-points) on 4 vCPUs (AMD EPYC).", "s-dftd3, D3 dispersion energies at several volumes (5 atoms): 1 s on 4 vCPUs (AMD EPYC).", "Together these used 23 vCPU-minutes."]}}